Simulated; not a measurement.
{"formula": "Sr6CaZr(BO3)6", "space_group": "R-3", "property": "relaxed structure and formation energy", "method": {"name": "r²SCAN", "program": "dft", "known_error": "On oxides and halides in our tests, it missed measured formation enthalpies by 0.07 eV per atom and volumes by 1% on average. Its competing phases and elements may have used any of our builds. Put on one zero, their energies agreed within 0.13 meV per atom in nine of ten, but about one magnetic run in fifty ended in another state."}, "notes": ["A learned potential took the relaxation's first steps, and DFT finished it. No distortion of lower symmetry was looked for, except any that an order of spins or orbitals brings, so the crystal may be unstable against one.", "The hull is built from a list of measured and predicted phases of these elements, in the same method. Most of those were relaxed by a learned potential and then loosely by DFT, which in a few left the potential's cell as it was.", "In our tests the cohesive energies of 22 transition metals missed by 0.4 eV per atom on average, and a compound carries its elements' errors in proportion.", "A label such as O1 counts that element's sites, in the structure's order.", "Our list of phases has no other structure of this formula, so none was compared.", "The gap in r²SCAN is typically 20 to 30% too narrow, by our tests."], "values": {"formation_energy_eV_per_atom": -3.129, "energy_above_hull_meV_per_atom": 0, "cohesive_energy_eV_per_atom": 6.47, "band_gap_eV": 4.86, "gap_is_direct": false, "least_direct_gap_eV": 4.9, "density_g_per_cm3": 4.11, "volume_Å3_per_atom": 12.76, "magnetic_order": "none", "dimensions_of_bonding": 3, "is_polar": false, "nearest_neighbours_Å": {"B–O": 1.36, "Zr–O": 2.08, "Ca–O": 2.37, "Sr–O": 2.48}, "neighbours": {"Sr": "9 O at 2.48 to 2.93 Å", "Ca": "6 O at 2.37 Å [CaO₆ octahedron]", "Zr": "6 O at 2.08 Å [ZrO₆ octahedron, angles 86 to 94°]", "B": "3 O (1 at 1.36, 1 at 1.37 and 1 at 1.41 Å)", "O1": "1 B at 1.36 Å and 4 Sr at 2.52 to 2.93 Å", "O2": "1 B at 1.37 Å, 1 Ca at 2.37 Å and 2 Sr at 2.48 and 2.63 Å", "O3": "1 B at 1.41 Å, 1 Zr at 2.08 Å (B–O–Zr 138°) and 3 Sr (1 at 2.72, 1 at 2.88 and 1 at 2.90 Å)"}, "shortest_distances_of_other_pairs_Å": {"Sr–B": 2.96, "Sr–Zr": 3.5, "Sr–Sr": 3.8, "Sr–Ca": 3.99}, "lowest_mixture_of_other_formulas": [{"formula": "Sr3(BO3)2", "space_group": "R-3c", "share_of_atoms": 0.494, "formation_energy_eV_per_atom": -3.097, "structure_is_from": "the Materials Project"}, {"formula": "SrCaB2O5", "space_group": "Pbca", "share_of_atoms": 0.281, "formation_energy_eV_per_atom": -3.054, "structure_is_by_analogy": true}, {"formula": "SrZr(BO3)2", "space_group": "R-3", "share_of_atoms": 0.176, "formation_energy_eV_per_atom": -3.171, "structure_is_from": "OQMD"}, {"formula": "Sr2Zr7O16", "space_group": "R-3", "share_of_atoms": 0.049, "formation_energy_eV_per_atom": -3.688, "structure_is_from": "the Materials Project"}], "energy_above_that_mixture_meV_per_atom": -2}, "structure": {"cell": {"a": 12.298, "c": 9.349}, "sites": [["Sr", "18f", 0.0365, 0.4664, 0.3133], ["Ca", "3a", 0, 0, 0], ["Zr", "3b", 0, 0, 0.5], ["B", "18f", 0.0598, 0.1968, 0.2371], ["O", "18f", 0.006, 0.264, 0.1906], ["O", "18f", 0.0353, 0.8673, 0.1531], ["O", "18f", 0.0449, 0.1601, 0.3819]], "relaxed_in": "r²SCAN", "before_relaxation": {"source": "a calculated one from the Materials Cloud three-dimensional crystals database, as copied in the data set Massive Atomic Diversity", "space_group": "R-3", "cell": {"a": 12.215, "c": 9.331}, "sites": [["Sr", "18f", 0.0366, 0.4662, 0.3138], ["Ca", "3a", 0, 0, 0], ["Zr", "3b", 0, 0, 0.5], ["B", "18f", 0.0597, 0.1969, 0.2364], ["O", "18f", 0.0053, 0.2648, 0.1898], ["O", "18f", 0.0344, 0.8665, 0.152], ["O", "18f", 0.0456, 0.1604, 0.3819]]}}, "notes_on_the_results": {"notes": ["Through its 9 O, Sr shares faces with 2 Sr and 1 Zr, edges with 5 Sr and 3 B, and corners with 4 Sr, 2 Ca and 3 B. Through its 6 O, Ca shares corners with 12 Sr and 6 B. Through its 6 O, Zr shares faces with 6 Sr, and corners with 6 B. Through its 3 O, B shares edges with 3 Sr, and corners with 3 Sr, 1 Ca and 1 Zr.", "The formation energy is relative to fcc Sr (ferromagnetic in r²SCAN, unlike the real metal; the moments lower that metal by about 8 meV per Sr atom), fcc Ca, ω-Zr (lower in r²SCAN than its usual form), α-rhombohedral B and O₂ molecules.", "No moments survive from a start with parallel spins.", "The band gap is indirect, from a point near k = (0.67, −0.56, 0.17) to Γ. The least direct gap lies at Γ. Here k is in the reciprocal axes of the conventional cell."]}, "run_times": {"relaxation_and_ground_state": ["The learned potential PET-MAD, first guess at the structure, which DFT may not use (32 atoms): 13 s on 4 vCPUs (Intel Xeon).", "r²SCAN single point, 2 runs (32 atoms): 8 s (3×3×3 k-mesh, spin-polarised) and 11 s (100 k-points) on 16 vCPUs (AMD EPYC).", "r²SCAN relaxation (32 atoms, 3×3×3 k-mesh, 5 steps): 6 s on 16 vCPUs (AMD EPYC).", "r²SCAN single point with band energies, 2 runs (32 atoms, 3×3×3 k-mesh): 10 s (bands at 22 k-points) and 19 s (bands at 51 k-points) on 16 vCPUs (AMD EPYC).", "Together these used 15 vCPU-minutes."]}}